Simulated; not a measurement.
{"formula": "Ba3DyRu2O9", "space_group": "P6_3/mmc", "property": "orbital make-up of the electronic states", "method": {"name": "r²SCAN, with Löwdin's projections of the states", "program": "our DFT code", "known_error": "In our tests on 61 crystals, our DFT code and VASP agreed within 0.05 eV on a centre and 1 point on a share nine times in ten, but another choice of orbitals often changes a share by 10 to 60% of itself, and typically moves a centre by 0.1 eV, or by 0.3 for an early metal's d and 0.7 for a metal's p."}, "notes": ["Our DFT code projects the states on free atoms' orbitals, made orthogonal by Löwdin's method, and our own script averages over energy, so counts and shares are approximate.", "A shell's centre is the mean energy of the middle 80% of its filled states, over all its element's atoms, and its marks are the means around their 10% and 90% points. Its count includes its share of the bonds, so a formally empty shell has one too.", "What a shell has below the lowest energy that is counted, as in the 2s bands of N, O and F, is left out, so its count can be short.", "Energies are from the valence-band top, and states are counted down to −12 eV, or −17 for Ba 5p. A shell may have gaps between its marks, so its centre is a mean and needn't be a level. Weight in a distant band can pull a mark far out, and the centre too.", "The shares of the highest filled and the lowest empty state are means over any states that are degenerate with them. Those within 0.3 eV can differ, since a flatter band nearby can outweigh that state.", "The rest of the states lies in shells that aren't named, such as most elements' outer s, or in no orbital, as between the atoms. Most metals' empty p shells aren't projected on, so their neighbours' counts and shares take in part of that weight.", "The empty d shell of Ba is projected on for the shares, and not for the counts.", "The d shells of Ba and Dy are wide enough to take in part of the neighbours' states, so their weight in the filled states can be too high.", "These states are calculated without spin–orbit coupling, which would split Ba 5p.", "The remaining notes are on the crystal's structure and ground state.", "Dy is calculated as trivalent, with its 4f electrons held in the core, so their moment and levels are left out. Its PAW file is pslibrary's, regenerated with an added f projector that was set by agreement with VASP.", "r²SCAN can choose the wrong magnetic order, or give one to a crystal that really has none."], "caution": "The crystal's structure or ground state is in some doubt; see the notes after the results.", "structure": {"cell": {"a": 5.911, "c": 14.463}, "sites": [["Ba", "2b", 0, 0, 0.25], ["Ba", "4f", "1/3", "2/3", 0.0982], ["Dy", "2a", 0, 0, 0], ["Ru", "4f", "1/3", "2/3", 0.6617], ["O", "6h", 0.5111, 0.0222, 0.25], ["O", "12k", 0.1758, 0.3516, 0.5886]], "relaxed_in": "r²SCAN", "starting_structure": "a measured one from the Crystallography Open Database"}, "values": {"filled_shells": {"Ba 5p": {"electrons_per_atom": 5.9, "centre_eV": -12.12, "lower_mark_eV": -12.3, "upper_mark_eV": -11.3}, "Dy 5d": {"electrons_per_atom": 1.4, "centre_eV": -3.84, "lower_mark_eV": -6.0, "upper_mark_eV": -1.7}, "Ru 4d": {"electrons_per_atom": 5.7, "centre_eV": -4.37, "lower_mark_eV": -6.4, "upper_mark_eV": -0.5}, "O 2p": {"electrons_per_atom": 5.0, "centre_eV": -3.37, "lower_mark_eV": -5.8, "upper_mark_eV": -1.6}}, "shares_within_0.3_eV_of_the_valence_band_top_percent": {"Ru 4d": 55, "O 2p": 38, "Ba 5d": 3, "Dy 5d": 1, "the rest": 2}, "shares_within_0.3_eV_of_the_conduction_band_bottom_percent": {"Ru 4d": 67, "O 2p": 26, "Ba 5d": 3, "Dy 5d": 2, "the rest": 2}, "shares_of_the_highest_filled_state_percent": {"O 2p": 48, "Ru 4d": 46, "Ba 5d": 3, "Dy 5d": 1, "the rest": 2}, "shares_of_the_lowest_empty_state_percent": {"Ru 4d": 70, "O 2p": 22, "Dy 5d": 4, "Ba 5d": 2, "the rest": 2}}, "ground_state": {"method": "r²SCAN", "program": "our DFT code", "energy_above_hull_meV_per_atom": 0, "magnetic_order_without_4f_moments": "antiferromagnetic"}, "notes_on_the_results": {"notes": ["The highest energy at which Ba 5p holds most of the states is −11.83 eV, and the next band begins 5.15 eV above that.", "The remaining notes are on the crystal's structure and ground state.", "Without a U, the gap in r²SCAN of a compound with moments on an open d shell can be several times too narrow.", "The ground state leaves out spin–orbit coupling, which is strong on Ru, and can change or remove the moments, and with them the order and any gap."]}, "run_times": {"this_property": ["Our DFT code, r²SCAN single point with density of states, 2 runs (30 atoms, 108 k-points, 484-point k-mesh for the density of states, spin-polarised): 2.5 to 2.6 min each on 16 vCPUs (AMD EPYC).", "Of these, the runs added for the analysis of the shells (methods run: r²SCAN) used 39 vCPU-minutes.", "Of these, the runs added for the analysis of the band edges (methods run: r²SCAN) used 42 vCPU-minutes.", "A calculation may also rest on runs that weren't added for it."]}}